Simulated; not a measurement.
{"formula": "Y4Bi2AsP", "space_group": "P2/m", "property": "band gap", "method": {"name": "HSE06, without phonons or spin–orbit coupling, but for the values that name the coupling", "program": "dft", "known_error": "In our tests HSE06 closed several narrow gaps, of up to 0.3 eV, and an optical one of 0.75 eV. A zero can also be false where the real crystal has a lower symmetry."}, "values": {"band_gap_eV": 0.0, "band_gap_with_spin_orbit_eV": 0.0}, "structure": {"cell": {"a": 7.303, "b": 4.217, "c": 7.444, "beta": 109.07}, "sites": [["Y", "2m", 0.245, 0, 0.7256], ["Y", "2n", 0.2619, 0.5, 0.2762], ["Bi", "1a", 0, 0, 0], ["Bi", "1e", 0.5, 0.5, 0], ["As", "1f", 0, 0.5, 0.5], ["P", "1g", 0.5, 0, 0.5]], "relaxed_in": "r²SCAN+rVV10", "starting_structure": "a calculated one from the Alexandria database"}, "ground_state": {"method": "r²SCAN+rVV10", "program": "dft", "energy_above_hull_meV_per_atom": 41, "band_gap_eV": 0.0, "band_gap_with_spin_orbit_eV": 0.0, "magnetic_order": "none"}, "notes_on_the_results": {"notes": ["When HSE06 is made self-consistent with spin–orbit coupling, there is still no gap."]}, "run_times": {"this_property": ["HSE06 single point with band energies (8 atoms, 80 k-points, bands at 5 k-points): 27 s on 16 vCPUs (AMD EPYC).", "r²SCAN+SOC single point with band energies (8 atoms, 120 k-points, with a search for the band edges over many further k-points): 19 s on 16 vCPUs (AMD EPYC).", "HSE06+SOC single point with band energies (8 atoms, 80 k-points, bands at 1 k-point): 2.1 min on 32 vCPUs (AMD EPYC).", "r²SCAN single point (8 atoms, 48 k-points): 7 s on 4 vCPUs (AMD EPYC).", "r²SCAN single point (8 atoms, 384 k-points): 9 s on 16 vCPUs (AMD EPYC).", "r²SCAN single point with band energies (8 atoms, 224 k-points, bands at 299 k-points): 15 s on 16 vCPUs (AMD EPYC).", "Together these used 86 vCPU-minutes."]}}